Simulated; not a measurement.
{"title": "Diffusion of Re through Mo₃Si, by Mo vacancies", "series": ["Guests in Mo₃Si, on the Mo site", "Re in silicides, on a metal's site"], "method": "Plane-wave PAW DFT in our DFT code, in a neutral periodic cell of the ideal crystal, of fixed size, at 0 K, with no zero-point energy or spin–orbit coupling. The learned potential PET-MAD-S 1.6 proposed starting structures, and gives none of the values. r²SCAN relaxed them with quicker settings: a 2×2×2 k-mesh, a smearing of 0.2 eV, coarser grids, larger cores for a host's late metals, and plane waves that fade out around 390 eV. r²SCAN's energies are single points at those structures, on a 5×5×5 mesh (interpolated from a coarser one) with that cutoff at 450 eV and a search for lower electronic and magnetic states, and are extrapolated from a smearing of 0.1 eV to none. PBEsol, RPBE and optB86b-vdW gave single points on the coarse mesh, with spin only where r²SCAN has moments and with those structures stretched to each one's own lattice, and take r²SCAN's correction for the mesh.", "search": "The potential found 8 forms and tried 58 paths between them. r²SCAN then made 12 relaxations, screened the saddles that could matter by single points, and made 9 climbing-image elastic bands, from bent starts. No saddle's vibrations were calculated. The search allows one vacancy, within 4.6 Å of the guest, and at most one host atom on a wrong site, so it leaves out clusters of vacancies. This is diffusion through the perfect lattice, while in a real film grain boundaries are often much faster.", "definitions": "The migration barrier is the highest saddle of the lowest path found on which the guest can travel without end, over the defect's lowest form. The pair has to travel as a whole, so the vacancy must also get round the guest, or leave it and come back. A binding energy is positive where the two attract. The activation energies are the highest saddle over the lone guest on its site, with and without the cost of making the vacancy, and hold at low temperature while few guests are paired. But where a vacancy costs less than the binding energy, most guests on these sites are paired in equilibrium, so the one with equilibrium vacancies counts from the pair, and equals the migration barrier. Clusters aren't allowed for. A guest that prefers another sort of site has to pay that difference too. A removed host atom goes to a reservoir at either of two limits. Each is where the host meets that pure element (body-centred cubic Mo; diamond-cubic Si) or, if that comes first, where the other element's vacancies cost nothing. Each method has its own limits, which are named as in r²SCAN. These are outer bounds, which ignore antisites, the host's other compounds and any that the guest would form. A relaxation volume is by how much the defect would swell a free crystal, and directions are on the conventional cell's three axes.", "known_errors": "Against measurements, the main method's activation energies with equilibrium vacancies, taken at a pure element's chemical potential or midway between the two and not at these records' narrower limits, were 51% off on average (2.25 eV, and at worst 101% too high, for Mo in MoSi₂) for 10 cases in TiC, ZrC, NbC, NiAl, MoSi₂, TiSi₂, CoSi₂ and TiN, and 9 were too high. That misses our mark for the values. The other functionals erred alike. The cell's size and the search's limits explain a part. The rest, which wasn't tested, is probably that real samples are off stoichiometry, and diffuse by clusters of defects or along boundaries. So diffusion in a real film may be many decades faster. The barrier wasn't checked apart from the other terms. In tests, a final mesh 1.6 times as dense moved 9 barriers by 0.01 eV on average (0.4% of their size, and 0.03 eV at most), and 21 vacancies' formation energies by 0.03 eV on average (1.4% of their size, and 0.13 eV at most). Cells of twice the size moved 14 barriers by 0.09 eV on average (3.0% of their size, and 0.39 eV at most), and 12 vacancies' formation energies by 0.07 eV on average (2.3% of their size, and 0.29 eV at most). VASP in our DFT code's place moved 7 barriers by 0.01 eV on average (0.3% of their size, and 0.02 eV at most), and 4 vacancies' formation energies by 0.01 eV on average (0.3% of their size, and 0.02 eV at most). The search can miss a lower path or form. Of 53 routes that a test searched again, twice as hard and with other potentials, 4 ended with a saddle or a resting form over 0.1 eV lower, and 2 with one that much higher, by up to 23% of the barrier. Binding energies are less sure in proportion. The denser mesh moved 7 of them by 0.03 eV on average (9% of their size, and 0.06 eV at most), and the larger cells moved 10 by 0.04 eV (10%, and 0.14 eV at most).", "host": {"name": "Mo₃Si", "structure": "Cr₃Si type (A15)", "space_group": "Pm-3n (223)", "r²SCAN lattice constants, Å": [4.884, 4.884, 4.884], "r²SCAN bulk modulus, GPa": 264, "supercell": "128 sites, at least 13.81 Å from their images", "formation energy, eV per atom": {"r²SCAN": -0.33, "PBEsol": -0.37, "RPBE": -0.31, "optB86b-vdW": -0.31}, "r²SCAN mean Bader charges, e": {"Mo": 0.21, "Si": -0.62}, "r²SCAN chemical potentials, in eV from the pure elements'": {"Mo-rich": {"Mo": 0.0, "Si": -1.32}, "Si-rich": {"Mo": -0.44, "Si": 0.0}}}, "values": {"migration barrier, eV": {"r²SCAN": 3.14, "PBEsol": 3.06, "RPBE": 2.83, "optB86b-vdW": 2.9}, "vacancy's formation energy, eV": {"against pure Mo": {"r²SCAN": 2.22, "PBEsol": 2.33, "RPBE": 2.03, "optB86b-vdW": 2.16}, "Mo-rich": {"r²SCAN": 2.22, "PBEsol": 2.33, "RPBE": 2.03, "optB86b-vdW": 2.16}, "Si-rich": {"r²SCAN": 1.78, "PBEsol": 1.83, "RPBE": 1.62, "optB86b-vdW": 1.75}}, "activation energy with equilibrium vacancies, eV": {"Mo-rich": {"r²SCAN": 5.17, "PBEsol": 5.21, "RPBE": 4.69, "optB86b-vdW": 4.88}, "Si-rich": {"r²SCAN": 4.73, "PBEsol": 4.72, "RPBE": 4.28, "optB86b-vdW": 4.48}}, "binding energy of the lowest pair, eV": {"r²SCAN": 0.19, "PBEsol": 0.18, "RPBE": 0.17, "optB86b-vdW": 0.17}, "activation energy at a fixed concentration of vacancies, eV": {"r²SCAN": 2.95, "PBEsol": 2.89, "RPBE": 2.66, "optB86b-vdW": 2.72}, "r²SCAN binding energy of a pair 4.57 Å apart, partly with the quicker settings, eV": 0.04, "the path's highest hop that moves the guest": {"in which": "the guest moves 3.03 Å", "its top over the lowest pair, eV": {"r²SCAN": 3.14, "PBEsol": 3.06, "RPBE": 2.81, "optB86b-vdW": 2.86}}, "directions": "That barrier is for travel in all three dimensions.", "agreement": "r²SCAN, PBEsol, RPBE and optB86b-vdW put the migration barrier from 2.83 to 3.14 eV, a spread of 10% of r²SCAN's value."}, "rates": {"about": "Each is log₁₀ of a rate in s⁻¹, as ν exp(−E/kT) with that functional's energy. ν is 3 THz, the frequency in a sine-shaped well of the limiting hop's r²SCAN height, length and mass. That leaves out the entropy and the number of equivalent hops, which can add two or more decades, and an error of 0.1 eV is 0.75 decades at 400 °C.", "one pair's passages over the highest saddle": {"100 °C": {"r²SCAN": -29.9, "PBEsol": -28.9, "RPBE": -25.7, "optB86b-vdW": -26.7}, "400 °C": {"r²SCAN": -11.0, "PBEsol": -10.5, "RPBE": -8.7, "optB86b-vdW": -9.2}, "800 °C": {"r²SCAN": -2.3, "PBEsol": -1.9, "RPBE": -0.8, "optB86b-vdW": -1.1}}}, "the lowest form, in r²SCAN": {"form": "The guest is on a site of Mo, 0.02 Å from its centre. Empty site: Mo (3.0 Å from the guest).", "guest's nearest atoms' distances, Å": {"Mo": [2.45, 2.47, 2.91, 2.96, 2.97, 2.97, 2.98, 2.99, 3.01], "Si": [2.68, 2.69, 2.71, 2.72]}, "guest's Bader charge, e": -0.54, "guest's Bader volume, Å³": 17.7, "guest's moment, μB": 0.0, "relaxation volume, Å³": -6.9, "atoms around the guest (x y z from it, Å)": "Mo 2.45 0.01 0.01; Mo -2.47 0.02 0.01; Si 1.21 2.39 0.07; Si 1.21 -2.40 0.04; Si -1.22 0.01 -2.42; Si -1.18 0.06 2.45; Mo 1.21 -1.00 2.44; Mo -1.22 -2.39 1.23; Mo -1.22 -2.42 -1.21; Mo 1.21 1.23 -2.42; Mo 1.22 -1.21 -2.44; Mo -1.22 2.44 -1.21; Mo -1.22 2.45 1.24"}, "the highest saddle, in r²SCAN": {"on a hop in which": "the guest moves 3.03 Å", "guest's nearest atoms' distances, Å": {"Si": [2.4, 2.4], "Mo": [2.49, 2.5, 2.5, 2.92, 2.92]}, "guest's Bader charge, e": -0.64, "guest's Bader volume, Å³": 19.6, "guest's moment, μB": 0.0, "relaxation volume, Å³": -2.5, "atoms around the guest (x y z from it, Å)": "Si -1.72 -0.97 1.37; Si 0.97 1.72 -1.37; Mo -1.76 1.76 0.00; Mo 1.93 -0.89 -1.32; Mo 0.89 -1.93 1.32; Mo -2.53 -0.84 -1.20; Mo 0.84 2.53 1.20; Mo -1.55 1.54 2.42; Mo -1.54 1.55 -2.42"}, "path": {"about": "Energies here are r²SCAN's with the quicker settings, over form A, which is the lowest with the final ones. These hops can be repeated without end, and each round advances the guest by 2.44 Å along [0 1 0] on average.", "forms": {"A": {"energy, eV": 0.0, "form": "The guest is on a site of Mo, 0.02 Å from its centre. Empty site: Mo (3.0 Å from the guest)."}}, "hops": [{"from": "A", "to": "A", "in which": "an atom of Mo moves 2.98 Å", "top, eV": 3.07}, {"from": "A", "to": "A", "in which": "the guest moves 3.03 Å", "top, eV": 3.13}, {"from": "A", "to": "A", "in which": "an atom of Mo moves 2.98 Å", "top, eV": 3.07}, {"from": "A", "to": "A", "in which": "an atom of Mo moves 2.02 Å", "top, eV": 1.39}]}, "run_times": ["r²SCAN relaxation of the perfect supercell, in our DFT code (128 atoms): 153 s on 16 vCPUs (Intel Xeon).", "r²SCAN single points at the full cutoff, on the fine mesh with a search for lower electronic states, and on the coarse mesh, in our DFT code, 8 runs (127 to 128 atoms): 40 to 57 s each on one H100.", "single points in PBEsol, RPBE, optB86b-vdW, in our DFT code, 4 runs (127 to 128 atoms): 12 to 48 s each on one H100.", "relaxations of a reference crystal or molecule in each functional, in our DFT code, 8 runs (1 to 8 atoms): 5 to 21 s each on 8 vCPUs (AMD EPYC).", "a search for forms and paths with the learned potential PET-MAD-S 1.6, which only proposes structures (127 atoms): 979 s on 8 vCPUs (AMD EPYC).", "a stretch of the search for the lowest path, which is many r²SCAN relaxations and elastic bands, in our DFT code (127 atoms): 274 s on one H100.", "a search for single sites' forms with the learned potential PET-MAD-S 1.6, which only proposes structures, 2 runs (127 to 128 atoms): 67 to 691 s each on 4 vCPUs (AMD EPYC, Intel Xeon).", "r²SCAN relaxations of one site, in our DFT code, 2 runs (127 to 128 atoms): 131 to 361 s each on 8 vCPUs (AMD EPYC, AMD EPYC 9755)."]}